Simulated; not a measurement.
{"film": "amorphous In–Ga–Zn oxide (In:Ga:Zn = 2:3:1)", "defect": "an oxygen vacancy", "method": "Plane-wave PAW DFT in VASP 6.6.1, with the potentials In_d, Ga_d_GW, Zn, O and H, at 450 eV, in a periodic amorphous cell of about 72 metal atoms, made self-consistent at the one k-point (¼, ¼, ¼). Each run begins with a rough one in PBEsol, which in a charged cell gives a BRMIX warning, as it starts from neutral atoms. Every run is a single point at a structure that r²SCAN relaxed in our DFT code, in a cell that a learned potential had quenched. A defect's structure is a minimum from a search about one site. It needn't be the lowest there, nor its charge the stable one. The cell has one defect for about 100 O, and a uniform background cancels any charge. Its O are matched to the perfect film's by the least movement, which also names any vacant site, and a distance from the defect is from the nearest of that site and its H. r²SCAN and LAK are meta-GGAs, and HSE06 is a screened hybrid. A shift is a core electron's binding energy, as XPS sees it, less its element's mean in the perfect cell. An initial-state shift has no hole, and is that of the depth of r²SCAN's 1s level, for the metals too. A shift with the hole comes from the cost in total energy of taking an electron from one atom's O 1s, In 3d, Ga 2p or Zn 2p shell and out of the cell, while the valence electrons relax, without spin, and the atoms and the other core electrons are held. That cost less the 1s level's depth is set against its mean over eight O, or two atoms of that metal, drawn at random from the perfect cell, and the difference is added to the initial-state shift. A defect's cell is aligned with the perfect one on the levels of the half of the atoms that lie furthest from the defect. The atoms described are any hydroxyl's O, the nearest metal to any H on metal and, where electrons are trapped, the nearby metal or pair of metals whose spheres gain most s electrons in r²SCAN. Beside an H, those must also match the metals that hold the electrons in our DFT code. If that leaves no O or no metal, the most changed one is added, which is that within 4 Å whose 1s level the defect moves most, up or down. In, Ga and Zn count as bonded to O within 2.65, 2.35 and 2.5 Å, and to H within 2.45, 2.2 and 2.25, and H to O within 1.3.", "film's_making": "The film is modelled by 8 cubic, periodic and stoichiometric cells of 174 atoms, with no surface and no hydrogen of their own. A learned potential cooled each from a melt, at 10 K/ps from 1,900 to 700 K, at no pressure. r²SCAN relaxed the cells to zero pressure, though a cube keeps a shear stress of about 1 GPa, and aged them: it put a vacancy (neutral, and +2) or a proton at each O, or a hydride beside each metal atom, relaxed, undid that and relaxed again, and kept any form that was over 0.04 eV lower with no O–O or metal–metal bond. A wider search can still find lower ones. A sputtered or ALD film isn't made so, and its structure may differ.", "known_errors": "An initial-state shift can have the wrong sign beside a defect: in our first 450 or so defects, r²SCAN's hole added 0.4 to 1.0 eV at a hydroxyl, and took 0.3 to 1.0 eV from a metal with trapped electrons, 0.2 ± 0.1 from a hydride's metal and 0.1 ± 0.2 from an O beside a vacancy. Beside a charged defect that was alone, with no free carriers, the shifts would be roughly 0.2 eV higher for each positive charge and lower for each negative one, which can be 100% of them, and that isn't added. The few drawn atoms leave the zero of the shifts with a hole unsure by about 0.04 eV, or 8% of a shift of 0.5 eV. In five defects' cells, a cutoff of 600 eV or four k-points moved r²SCAN's shifts by at most 0.01 eV, or 2% of their mean size. Between gases, such shifts were within about 5% of those of PySCF with all electrons, though each metal had only two or three gases. No larger cell was tried, and no second code has repeated a film.", "lab_check": "Against hydroxyls' measured O 1s shifts in eight crystalline hydroxides and oxyhydroxides, r²SCAN's were 14% (0.16 eV) off on average, mostly too small, which passes our bar of 25%. LAK's and HSE06's were 12% off. In amorphous InGaZnO₄, ZnGa₂O₄ and ZnAl₂O₄, seven separations of O 1s from a metal's line, less the same in that metal's own oxide, were 92% (0.23 eV) off in r²SCAN, which misses that bar, though the sources themselves scatter by 0.1 to 0.3 eV. The shifts of metal–metal bonds in GaSe and InSe had the right sign and were 33% too small, but are too few for a test. No shift at a vacancy or a hydride was checked.", "series": "XPS shifts: oxygen vacancies in amorphous In–Ga–Zn oxide (In:Ga:Zn = 2:3:1)", "cell": {"name": "cell 3, site 137, from a later search", "atoms_with_no_defect": "In24 Ga36 Zn12 O102", "side_Å": 12.95, "film's_density_g/cm³": 5.81}, "charge": "+2", "metals_about_the_vacant_site_in_the_perfect_film": "In2Ga2", "atoms_within_4_Å_of_the_defect_or_described_below,_by_their_numbers_in_this_cell,_xyz_in_Å": "the vacant site: 0.00 0.00 0.00; O 104: -0.53 0.09 1.75; Ga 36: 0.89 1.26 1.57; In 14: 0.33 1.63 -1.72; In 21: -2.20 0.96 0.80; O 170: 0.74 2.52 0.17; O 122: 2.46 0.52 1.08; O 162: -0.81 -2.65 -0.72; O 152: -1.89 1.90 -1.20; Ga 33: 0.29 -2.85 0.71; O 93: 0.15 -0.06 -2.97; O 161: -3.11 -0.85 0.44; Ga 48: -2.50 -1.96 -0.87; O 114: 2.08 -2.47 0.73; O 137: 1.64 -2.19 -1.95; O 132: 2.57 0.91 -1.96; Ga 27: 1.96 -0.67 -2.84; O 79: -0.43 -2.55 2.38; O 106: -2.64 -0.64 -2.30; Ga 26: -0.67 -0.98 3.39; O 123: -1.47 2.65 1.95; In 2: 3.12 -1.16 2.15; O 109: 1.11 2.08 3.22; O 171: 1.39 -0.81 3.66", "atoms": [{"line": "O 1s of atom 170", "is": "the most changed O within 4 Å", "neighbours_(and_how_many_O_each_metal_has)": "Ga at 1.89 Å (4 O), Zn at 2.02 Å (4 O), Zn at 2.04 Å (4 O), In at 2.13 Å (5 O)", "from_the_defect_Å": 2.64, "in_the_perfect_film": "Ga at 1.91 Å (5 O), Zn at 1.95 Å (4 O), Zn at 1.98 Å (4 O), In at 2.20 Å (6 O)", "moved_from_there_Å": 0.12, "initial-state_shift_in_r²SCAN_eV": 1.23, "of_which_the_change_from_the_perfect_film_eV": 0.61, "shift_with_the_hole_eV": {"r²SCAN": 1.07, "LAK": 1.07, "HSE06": 1.13}}, {"line": "In 3d of atom 14", "is": "the most changed metal within 4 Å", "neighbours": "O at 2.00, 2.11, 2.13, 2.30 and 2.36 Å; nearest metal Ga at 3.03 Å", "from_the_defect_Å": 2.39, "in_the_perfect_film": "O at 2.05, 2.15, 2.19, 2.20, 2.39 and 2.44 Å; nearest metal Ga at 3.00 Å", "moved_from_there_Å": 0.2, "initial-state_shift_in_r²SCAN_eV": 0.88, "of_which_the_change_from_the_perfect_film_eV": 0.41, "shift_with_the_hole_eV": {"r²SCAN": 0.82, "LAK": 0.81, "HSE06": 0.9}}], "other_atoms_within_4_Å": {"columns": "the atom (and its neighbours), its distance from the defect in Å, its initial-state shift in r²SCAN, and the change in that from the perfect film, in eV", "rows": ["O 104 (InGa2, was In2Ga2) 1.83 0.41 0.39", "Ga 36 (4 O, was 5 O) 2.20 0.29 0.07", "In 21 (5 O, was 6 O) 2.53 0.32 0.21", "O 122 (In2Ga) 2.74 -0.20 0.18", "O 162 (InGa2) 2.86 0.10 0.20", "O 152 (In2Ga2) 2.94 1.10 0.28", "Ga 33 (4 O) 2.95 -0.04 -0.23", "O 93 (InGa2) 2.98 0.39 0.25", "O 161 (In2Ga) 3.26 -0.23 -0.01", "Ga 48 (4 O) 3.29 0.01 0.09", "O 114 (InGa2) 3.31 -0.17 0.14", "O 137 (InGa2) 3.36 -0.68 -0.14", "O 132 (InGa2, was In2Ga2) 3.36 0.81 0.04", "Ga 27 (4 O) 3.51 -0.03 -0.02", "O 79 (Ga3) 3.52 0.00 -0.12", "O 106 (InGa3) 3.56 0.47 0.03", "Ga 26 (5 O) 3.60 0.05 0.25", "O 123 (In3Zn) 3.60 0.16 0.32", "In 2 (6 O) 3.97 -0.30 0.07", "O 109 (InGa3) 3.99 0.75 0.24", "O 171 (InGa3) 4.00 0.29 -0.01"]}, "initial-state_shifts_in_r²SCAN_of_the_cell's_101_O": {"mean_change_from_the_perfect_film_of_the_15_within_4_Å_eV": 0.16, "greatest_eV": {"here": 1.23, "at_the_same_sites_in_the_perfect_film": 0.82}, "number_over_+0.8_eV": {"here": 5, "at_the_same_sites_in_the_perfect_film": 3}}, "rough_addition_to_the_shifts_beside_the_defect_if_it_were_alone,_with_no_background_or_free_carriers,_as_a_point_charge_in_the_film's_calculated_static_permittivity_eV": 0.4, "mean_seconds_for_one_hole_on_16_vCPUs,_with_the_last_two_starting_from_r²SCAN's_orbitals": {"the start in PBEsol": 337, "r²SCAN": 576, "LAK": 672, "HSE06": 3250}, "run_times": ["r²SCAN ground state, with core levels and field gradients, in VASP, 2 runs (173 to 174 atoms): 784 to 1,650 s each on 16 vCPUs (AMD EPYC).", "single points with a core hole in r²SCAN, then LAK, then HSE06, in VASP, 2 runs (173 atoms): 4,755 to 4,917 s each on 16 vCPUs (AMD EPYC).", "LAK ground state, with core levels and field gradients, in VASP (173 atoms): 1,603 s on 16 vCPUs (AMD EPYC).", "HSE06 ground state, with core levels and field gradients, in VASP (173 atoms): 2,594 s on 16 vCPUs (AMD EPYC)."]}